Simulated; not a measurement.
{"formula": "NiCoO3", "space_group": "P-1", "property": "magnetic ground state among collinear orders", "method": {"name": "r²SCAN+U (U = 2.4 eV on Ni and 2.3 eV on Co)", "program": "dft", "known_error": "On oxides and halides with a U in our tests, it told rightly whether a magnet has a net moment or is an antiferromagnet in 158 of 184, missed measured ordered moments by 0.3 μB on average, and gave an order to 10 of 11 that really have none. Its competing phases and elements may have used any of our builds. Put on one zero, their energies agreed within 0.13 meV per atom in nine of ten, but about one magnetic run in fifty ended in another state."}, "notes": ["The moments are spins alone, and a site's is that within a sphere whose radius is about 0.4 of its atom's shortest bond.", "A label such as O1 counts that element's sites, in the structure's order.", "In our tests on oxides, the gap in r²SCAN with a U missed measured ones by 0.5 eV on average, and was about as often too wide as too narrow.", "With a U, an order of the d orbitals can distort a crystal far more than it really does."], "caution": "Some of these results are doubtful; see the notes after them.", "structure": {"cell": {"a": 4.832, "b": 4.834, "c": 5.256, "alpha": 116.68, "beta": 90.55, "gamma": 119.34}, "sites": [["Ni", "2i", 0.1451, 0.2887, 0.4329], ["Co", "2i", 0.3362, 0.6853, 0.0255], ["O", "2i", 0.0633, 0.7866, 0.231], ["O", "2i", 0.2759, 0.8204, 0.7637], ["O", "2i", 0.4497, 0.5079, 0.2329]], "relaxed_in": "r²SCAN+U (U = 2.4 eV on Ni and 2.3 eV on Co)", "starting_structure": "a calculated one from the Materials Project"}, "values": {"magnetic_order": "antiferromagnetic", "kind_of_order_is_decided_in_this_method": true, "net_moment_μB_per_formula_unit": 0.0, "site_moments_μB": {"Ni": [1.61, -1.61], "Co": [0.9, -0.9], "O1": [0.04, -0.04]}, "list_of_orders": [{"order": "parallel spins (1.3 μB on Co)", "energy_meV_per_magnetic_atom": 0}, {"order": "spins opposed in all of the Co–Ni pairs at 2.64 Å, none of the Co–Co pairs at 2.83 Å, all of the Ni–Ni pairs at 2.88 Å and all of the Co–Ni pairs at 3.70 Å (1.1 μB on Co)", "energy_meV_per_magnetic_atom": 7.2}, {"order": "the ground state's order (spins opposed in all of the Co–Ni pairs at 2.64 Å, 2/3 of the Co–Co pairs at 2.83 Å, 1/3 of the Ni–Ni pairs at 2.88 Å and 1/3 of the Co–Ni pairs at 3.70 Å)", "energy_meV_per_magnetic_atom": 14.0}, {"order": "Co opposed to Ni (spins opposed in all of the Co–Ni pairs at 2.64 Å, none of the Co–Co pairs at 2.83 Å, none of the Ni–Ni pairs at 2.88 Å and all of the Co–Ni pairs at 3.70 Å)", "energy_meV_per_magnetic_atom": 37}]}, "ground_state": {"method": "r²SCAN+U", "program": "dft", "energy_above_hull_meV_per_atom": 65}, "notes_on_the_results": {"notes": ["By their coarse meshes of k-points, the list's energies can be several meV off.", "The crystal's relaxation began in space group R-3 with 10 atoms in the primitive cell, and didn't keep that symmetry.", "Spins are opposed in all of the Co–Ni pairs at 2.66 Å and in none of the Co–Co pairs at 2.77 Å. The spins form (1 0 −2) layers 1.0 to 1.3 Å apart, two up and two down.", "This is the lowest state found from 22 collinear starts. The list's distances and energies, per Ni or Co atom, are from rougher runs with fewer k-points, on the structure relaxed from parallel spins. With the two compared states relaxed and with the full k-points, this state lies 18.5 meV per Ni or Co atom below parallel spins. The list leaves out further states, from +15.3 up.", "This order ends lower than in the list, after a relaxation that strains the crystal by up to 1.5% and shifts atoms by up to 0.04 Å.", "The electrons with a U may settle in several states, and this is the lowest that a search found in this cell. The orbitals with a U have less symmetry than the starting structure, and the atoms were free to follow."]}}